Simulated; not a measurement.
{"formula": "UFe8Al4", "space_group": "I4/mmm", "property": "plasma frequency and Fermi velocity", "method": {"name": "r²SCAN", "program": "The DFT code and BoltzTraP2 26.3.1", "known_error": "In our tests on 28 metals, its plasma frequencies missed the measured ones by 13% in the median and were mostly too high, most of all in the magnets Fe and FeSn, at 1.7 and 2.6 times the measured."}, "notes": ["BoltzTraP2 interpolated the bands from 4973 irreducible k-points. The sums over the Fermi surface are at 300 K, without spin–orbit coupling. The plasma frequency is Drude's, unscreened. All electrons are taken to have one mean free path λ, which isn't calculated. Correlations that make electrons heavier are left out.", "In reality an actinide's 5f bands are much changed by spin–orbit coupling and by correlation, which are left out, so these figures are only a rough guide wherever those bands reach the Fermi level.", "These are the figures of the magnetic order that is given, and can change much with that order.", "The remaining notes are on the crystal's structure and ground state.", "r²SCAN puts the magnetic metals Cr, Fe and Co too low in energy beside many of their compounds, so one that has been made can seem unstable, most of all where that element is among its competing phases.", "A partly filled 5f shell has several states in r²SCAN, and a calculation can end in one that is up to 0.1 eV per atom above the lowest, with another gap and another ranking of the magnetic orders. In our tests, r²SCAN's volumes for metals with moments on uranium ran from 4% too small to 7% too large.", "DFT can miss strong correlation in the 5f bands of uranium, so the real states at the Fermi level may be quite different.", "r²SCAN can give a metal moments that are too large, or that the real one lacks, and can choose the wrong order."], "caution": "The crystal's structure or ground state is in some doubt; see the notes after the results.", "structure": {"cell": {"a": 8.633, "c": 4.843}, "sites": [["U", "2a", 0, 0, 0], ["Fe", "8f", 0.25, 0.25, 0.25], ["Fe", "8j", 0.2798, 0.5, 0], ["Al", "8i", 0.3492, 0, 0]], "relaxed_in": "r²SCAN", "starting_structure": "a calculated one from the Materials Project"}, "values": {"plasma_frequency_eV": 3.19, "rms_fermi_velocity_1e5_m_per_s": 3.07, "resistivity_times_mean_free_path_1e-16_ohm_m2": 18.1, "lowest_plasma_frequency_eV": 3.06, "highest_plasma_frequency_eV": 3.25, "resistivity_times_mean_free_path_along_best_axis_1e-16_ohm_m2": 16.1, "resistivity_times_mean_free_path_along_worst_axis_1e-16_ohm_m2": 19.4, "spin_polarisation_of_current_percent": 52}, "ground_state": {"method": "r²SCAN", "program": "dft", "energy_above_hull_meV_per_atom": 83, "magnetic_order": "ferrimagnetic"}, "notes_on_the_results": {"notes": ["The plasma frequency is 3.25 eV in the ab plane and 3.06 along c, with a root mean square of 3.19.", "The resistivity times λ is 19.4 × 10⁻¹⁶ Ω m² in the ab plane and 16.1 along c, with a harmonic mean of 18.1.", "The mean plasma frequency is 2.78 eV for the majority spin and 1.57 eV for the minority spin, which add in squares. In these sums the two spins have 0.25 and 0.32 states per eV and atom, with root-mean-square velocities of 4.04 and 2.01 × 10⁵ m/s. With one relaxation time, the current's spin polarisation is 52%, in favour of the majority spin.", "The remaining notes are on the crystal's structure and ground state.", "The ground state's moments on uranium are the spins alone, without the orbital moments that spin–orbit coupling brings. The real moments on uranium, and their order, may be quite different, and in many such metals they vanish."]}, "run_times": {"this_property": ["r²SCAN single point with band energies, 27 runs (13 atoms, 500 k-points, spin-polarised): from 34 s (bands at 51 k-points) to 83 s (bands at 390 k-points) on 16 vCPUs (AMD EPYC), summing to 27 min.", "BoltzTraP2, band interpolation and Boltzmann transport, 5 runs (13 atoms, 19 bands): from 8 s (51 irreducible k-points) to 33 s (1,881 irreducible k-points) on 4 vCPUs (Intel Xeon), summing to 72 s.", "BoltzTraP2, band interpolation and Boltzmann transport (13 atoms, 19 bands, 4,973 irreducible k-points): 2.5 min on 32 vCPUs (AMD EPYC).", "Together these used 8.7 vCPU-hours."]}}